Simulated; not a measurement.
{"molecule": "ReBr5", "what": "The cross section and rate for the ionisation of rhenium pentabromide by electrons, with its polarisability, in the gas", "formula": "Br5Re", "about": "Each species is calculated as one molecule in vacuum, in its lowest form found. Molecules are chosen to fill series, and some have never been made.", "series": ["The ions of MBr5, in the gas", "The ions of ReX5, in the gas", "The ions of ReBrₙ, in the gas"], "method": {"structure": "The lowest form found of the neutral, a triplet, from starts that the learned potential OrbMol-v2 proposed. It was relaxed in ωB97X-D3(BJ), in PySCF.", "cross_section": "The binary-encounter-Bethe (BEB) model of Kim and Rudd (Phys. Rev. A 50, 3954), a formula with no fitted constant, on the binding and kinetic energies of Hartree–Fock orbitals from PySCF 2.15.1. Those are in def2-TZVP. The level with the largest share (43%) of the orbital that ωB97X-D3(BJ)'s ion lacks is moved to ωB97M-V's vertical ionisation energy, as is any that lies above that, and the others keep Hartree–Fock's energies, which are often too deep. The rates depend strongly on those levels, so they're rougher than the peak. It's the total over all the ions that a collision gives, but leaves out excitation followed by autoionisation. Orbitals of like energies are listed together. Atoms beyond Ne have that basis uncontracted, and SBKJC core potentials, after Huo and Kim (Chem. Phys. Lett. 319, 576). Ionisation from those cores is left out.", "on_G₀W₀'s_levels": "The same sum, on ωB97X-D3(BJ)'s orbitals in that basis, with their binding energies from PySCF's G₀W₀ (density-fitted, by analytic continuation), and with no level moved. Each estimates a band of the photoelectron spectrum, without spin–orbit coupling, though beyond about 20 eV a real band often breaks up into satellites. Levels that DFT puts deeper than 40 eV only keep DFT's energies, and are marked so. A level's make-up is Löwdin's, in the free atoms' orbitals. Each spin has levels of its own, which only roughly stand for the ion's multiplets.", "dipole_and_polarisability": "ωB97M-V without its VV10 term, in PySCF, with all electrons in x2c-TZVPPall and diffuse functions. The polarisability is the electronic part alone, from the dipole in small static fields."}, "checks_against_measurements": ["On 1 measured peak cross section of a transition metal's compound, BEB on Hartree–Fock's levels is off by 0.30 Å² (2.0%), but that is too few to judge. BEB on G₀W₀'s levels is off by 9.7%.", "The rates, and the cross sections away from the peak, aren't checked.", "On 23 measured first photoelectron bands of transition metals' compounds (mostly closed shells), G₀W₀ is off by a mean of 0.25 eV (2.6%) and at most 0.7 eV, which passes the limit of 5% that was set beforehand. Their deeper levels aren't checked.", "On 16 measured polarisabilities (of hydrides, halides, three metallocenes and OsO4), ωB97M-V is off by a mean of 0.31 Å³ (3.6%), which passes the limit of 6% that was set beforehand, as do its trends. It had no case like this one, so this counts as unchecked."], "doubts": ["Some of these results are doubtful; see the notes after them."], "vertical_ionisation_energy_eV": {"ωB97M-V": 9.22, "PBE0-D3(BJ)": 8.8, "r²SCAN-D4": 8.51, "B2GP-PLYP-D3(BJ)": 8.71, "CCSD(T)": 8.82}, "Hartree–Fock_orbitals_[binding_eV,kinetic_eV,electrons]": [[10.6, 20.4, 2], [10.7, 23.2, 2, "moved to the ionisation energy"], [11.0, 18.7, 2], [11.1, 21.4, 2], [11.4, 19.1, 2], [11.8, 29.2, 2], [12.0, 18.7, 1], [12.4, 18.9, 1], [13.3, 17.4, 2], [13.5, 17.8, 4], [14.0, 17.3, 2], [14.6, 25.2, 1], [15.0, 24.8, 2], [15.5, 29.5, 3], [15.7, 19.7, 2], [17.2, 39.8, 2], [27.8, 14.2, 4], [29.1, 14.9, 4], [29.7, 13.1, 2], [60.4, 54.1, 3], [64.6, 53.3, 3], [103.9, 40.2, 1], [106.8, 39.5, 1]], "BEB_cross_section_Å²": {"10 eV": 0.151, "12 eV": 1.08, "15 eV": 4.24, "20 eV": 10.3, "30 eV": 17.5, "50 eV": 22.6, "70 eV": 23.1, "100 eV": 21.8, "200 eV": 16.6, "500 eV": 9.42, "1000 eV": 5.63}, "its_peak": {"eV": 64, "Å²": 23.1}, "BEB_rate_coefficient_for_Maxwellian_electrons_m³_per_s": {"kT = 2 eV": {"value": 6.8e-16, "with_the_methods'_highest_and_lowest_ionisation_energies": [6.8e-16, 8.2e-16]}, "kT = 3 eV": {"value": 5.6e-15, "with_the_methods'_highest_and_lowest_ionisation_energies": [5.6e-15, 6.2e-15]}, "kT = 5 eV": {"value": 3.6e-14, "with_the_methods'_highest_and_lowest_ionisation_energies": [3.6e-14, 3.8e-14]}, "kT = 10 eV": {"value": 1.8e-13, "with_the_methods'_highest_and_lowest_ionisation_energies": [1.8e-13, 1.8e-13]}}, "on_G₀W₀'s_levels": {"G₀W₀_levels_[binding_eV,kinetic_eV,electrons,make-up]": [[9.2, 33.6, 2, "72% Br 4p, 28% Re 5d"], [9.8, 20.9, 2, "98% Br 4p"], [10.1, 19.1, 2, "99% Br 4p"], [10.2, 25.8, 2, "87% Br 4p"], [10.4, 21.5, 2, "99% Br 4p"], [10.5, 19.3, 2, "99% Br 4p"], [11.3, 19.1, 2, "100% Br 4p"], [12.3, 17.9, 6, "96% Br 4p"], [12.8, 19.3, 2, "74% Br 4p, 26% Re 5d"], [13.2, 27.1, 1, "58% Br 4p, 34% Re 5d"], [13.6, 27.6, 3, "59% Br 4p, 36% Re 5d"], [13.7, 30.3, 2, "59% Re 5d, 41% Br 4p"], [13.9, 28.8, 2, "56% Br 4p, 40% Re 5d"], [14.4, 19.9, 2, "74% Br 4p"], [23.5, 14.4, 3, "95% Br 4s"], [23.8, 14.7, 1, "88% Br 4s"], [24.7, 15.0, 4, "94% Br 4s"], [25.1, 13.3, 2, "82% Br 4s"], [55.1, 53.9, 3, "99% Re 5p", "DFT's"], [56.5, 53.6, 3, "99% Re 5p", "DFT's"], [94.1, 40.5, 2, "98% Re 5s", "DFT's"]], "BEB_cross_section_Å²": {"10 eV": 0.157, "12 eV": 1.98, "15 eV": 6.51, "20 eV": 13.5, "30 eV": 21.7, "50 eV": 26.9, "70 eV": 27.1, "100 eV": 25.3, "200 eV": 19.0, "500 eV": 10.7, "1000 eV": 6.35}, "its_peak": {"eV": 61, "Å²": 27.3}, "BEB_rate_coefficient_for_Maxwellian_electrons_m³_per_s": {"kT = 2 eV": 1.1e-15, "kT = 3 eV": 8.2e-15, "kT = 5 eV": 4.9e-14, "kT = 10 eV": 2.3e-13}, "agreement": "Its first level, at 9.22 eV, is 2% below ωB97M-V's vertical ionisation energy without its spin–orbit shift. Its peak is 18% above that on Hartree–Fock's levels, and its rate at kT = 3 eV is 46% above theirs."}, "in_ωB97M-V": {"dipole_moment_D": 0.0, "mean_polarisability_Å³": 23.9}, "atoms_in_ωB97X-D3(BJ)_Å": "Re 0.000 0.000 0.000; Br -0.218 -1.281 -2.056; Br -1.866 -1.102 0.886; Br 2.143 -0.886 0.328; Br -0.276 1.991 -1.203; Br 0.215 1.278 2.058", "notes_on_the_results": {"doubts": ["ωB97M-V is 0.40 eV from CCSD(T) for the vertical ionisation energy, so the main value is unsure.", "In the reference determinant of B2GP-PLYP-D3(BJ), ReBr5⁺ at the neutral's structure is a mixture of spins (⟨S²⟩ is 1.23, against 0.75 for a pure doublet), which makes B2GP-PLYP-D3(BJ) less sure."]}, "run_times": ["ωB97X-D3(BJ) relaxations of a neutral species, with its vibrations, and its single points in four functionals and with spin–orbit coupling, and its ions at that structure, its Hartree–Fock orbitals and its dipole in small fields, in PySCF (6 atoms): 6,378 s on 8 vCPUs (AMD EPYC).", "ωB97X-D3(BJ) single points of a neutral and its cation, with the neutral's Hartree–Fock orbitals and G0W0 levels, in PySCF (6 atoms): 712 s on 8 vCPUs (AMD EPYC)."]}